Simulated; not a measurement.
{"formula": "YSi2", "space_group": "P6/mmm", "property": "core-level binding energy in X-ray photoemission", "of": {"line": "Si 2p3/2"}, "method": {"name": "HSE06 without the valence electrons' spin–orbit coupling, with a core electron lifted to the Fermi level on one atom in a supercell of 81 atoms, and the valence electrons relaxed (ΔSCF)", "program": "dft", "known_error": "In our tests without moments, this calculation in HSE06 missed 25 measured lines of B to Ti by 0.45 eV on average, mostly on the low side."}, "notes": ["The energies are the calculation's own, with no measured line to set their scale. In the supercell, the DFT code's search for a lower state of the electrons was off. Satellites, vibrations and surfaces are left out.", "The remaining notes are on the crystal's structure and ground state.", "A real form can lie above another if it is made at high pressure or temperature. DFT can also misrank two forms, as r²SCAN puts rutile above anatase, and hcp Co above bcc."], "values": {"binding_energy_from_the_fermi_level_eV": 99.25, "counted_from": "the Fermi level"}, "structure": {"cell": {"a": 4.066, "c": 4.002}, "sites": [["Y", "1a", 0, 0, 0], ["Si", "2d", "1/3", "2/3", 0.5]], "relaxed_in": "r²SCAN", "starting_structure": "a calculated one from the Materials Project"}, "ground_state": {"method": "r²SCAN", "program": "dft", "energy_above_hull_meV_per_atom": 96, "magnetic_order": "none"}, "notes_on_the_results": {"notes": ["The same calculation in plain r²SCAN gives 100.87 eV. Part of that difference is the core's own, and alike in all of the element's crystals.", "The remaining notes are on the crystal's structure and ground state.", "Another structure of this formula, one from the Materials Project in space group I4_1/amd, lies 17 meV per atom below the crystal."]}, "run_times": {"this_property": ["HSE06 single point (3 atoms, 9×9×9 k-mesh): 16 s on 16 vCPUs (AMD EPYC).", "HSE06 ΔSCF core-level binding energy from a ground state and a spin-polarised core-hole run (81 atoms, 3×3×3 k-mesh): 59 min on 32 vCPUs (Intel Xeon).", "r²SCAN single point (3 atoms, 9×9×9 k-mesh): 3 s on 4 vCPUs (AMD EPYC).", "r²SCAN ΔSCF core-level binding energy from a ground state and a spin-polarised core-hole run (81 atoms, 3×3×3 k-mesh): 5.1 min on 16 vCPUs (AMD EPYC).", "Together these used 33 vCPU-hours."]}}